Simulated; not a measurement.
{"formula": "Y2CrRuO7", "space_group": "Imma", "property": "Mössbauer parameters", "of": {"nucleus": "99Ru"}, "method": {"name": "r²SCAN", "program": "dft", "known_error": "In our tests its isomer shifts missed 11 measured ones by 0.06 mm/s on average, of a range of 1.9."}, "notes": ["The parameters are for atoms at rest. Velocities are for the γ ray of 89.4 keV. They are calculated without the U, on the structure and in the magnetic order that r²SCAN+U gave. The coupling is eQVzz, for the excited level's tabulated quadrupole moment Q of +231 mb (Stone, IAEA, INDC(NDS)-0833, 2021).", "The hyperfine field rests on the calculated magnetic order, leaves out its orbital and dipolar parts, which can be as large, and isn't given as a value. In our tests on two oxides, with parallel spins, it was 0.9 and 2.9 times the measured one.", "The isomer shift is against Ru metal, from the density at the nucleus by a straight line that is fitted to the measured shifts of 11 sites. Four of those are complex ions, which we calculated in salts of our own choice. We haven't compared this nucleus's calculated couplings with measured ones.", "The gradients are those of the magnetic state, whose order, uneven filling of the orbitals or slight distortion can give a site a gradient or an asymmetry that the structure's symmetry forbids.", "The gradient at Ru depends on how its open d shell is filled, which spin–orbit coupling, left out here, can change. In our tests on four salts of Fe with nearly degenerate d orbitals, the splittings were mostly 1.6 to 3 times too large.", "The remaining notes are on the crystal's structure and ground state.", "r²SCAN+U can choose the wrong magnetic order, or give one to a crystal that really has none."], "caution": "The crystal's structure or ground state is in some doubt; see the notes after the results.", "values": {"sites": {"Ru": {"isomer_shift_mm_per_s": 0.0, "quadrupole_coupling_mm_per_s": 0.5, "Vzz_1e21_V_per_m2": 6.48, "asymmetry": 0.15, "Vzz_axis": "at 77° to its shortest bond (to O)", "contact_hyperfine_field_T": null}}}, "structure": {"cell": {"a": 7.116, "b": 7.151, "c": 10.088}, "sites": [["Y", "4a", 0, 0, 0], ["Y", "4c", 0.25, 0.25, 0.25], ["Cr", "4d", 0.25, 0.25, 0.75], ["Ru", "4b", 0, 0, 0.5], ["O", "4e", 0, 0.25, 0.1268], ["O", "4e", 0, 0.25, 0.4184], ["O", "4e", 0, 0.25, 0.836], ["O", "16j", 0.2033, 0.0417, 0.6252]], "relaxed_in": "r²SCAN+U (U = 1 eV on Cr)", "starting_structure": "a guess, made by putting other elements into another crystal's structure, and relaxing or resizing it with learned potentials"}, "ground_state": {"method": "r²SCAN+U", "program": "dft", "energy_above_hull_meV_per_atom": 0, "magnetic_order": "ferrimagnetic"}, "notes_on_the_results": {"notes": ["At Ru the calculation gives a contact hyperfine field of size 43.2 T.", "By Löwdin's projections, Ru's d orbitals hold 5.98 electrons, and dxy + dx²−y² − (dxz + dyz)/2 − dz² is −0.07, with z along the axis of Vzz. These counts move charge from anions to cations, so they compare only between sites with like neighbours, and to about 0.03 electron. A positive imbalance makes Vzz more positive, but uneven p orbitals, which aren't counted, often outweigh it.", "The remaining notes are on the crystal's structure and ground state.", "The electrons with a U may settle in several states, and this is the lowest that a search found in this cell.", "The crystal comes out as a metal with its U, which suits insulators: a U favours moments, and an order of charges or orbitals that would open a gap can be missed.", "The ground state leaves out spin–orbit coupling, which is strong on Ru, and can change or remove the moments, and with them the order and any gap."]}, "run_times": {"this_property": ["r²SCAN single point (22 atoms, 48 k-points, spin-polarised): 41 s on 4 vCPUs (AMD EPYC).", "r²SCAN single point, 2 runs (22 atoms, 7×7×7 k-mesh, spin-polarised): 45 to 55 s each on 16 vCPUs (AMD EPYC).", "r²SCAN single point with electric field gradients, 2 runs (22 atoms, spin-polarised): 40 s (7×7×7 k-mesh) and 62 s (9×9×9 k-mesh) on 16 vCPUs (AMD EPYC).", "Together these used 57 vCPU-minutes."]}}